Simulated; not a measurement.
{"formula": "MgGeP2", "space_group": "P-4m2", "property": "effective masses", "method": {"name": "r²SCAN without spin–orbit coupling or phonons, as the bare bands' conductivity masses, averaged over each edge's carriers at 300 K", "program": "The DFT code and BoltzTraP2 26.3.1"}, "notes": ["A carrier's mass is the harmonic mean over directions.", "The distance to the next band is the least at one k-point, among the states within 0.1 eV of the edge.", "Coordinates of k are in the reciprocal axes of the conventional cell."], "caution": "Some of these results are doubtful; see the notes after them.", "structure": {"cell": {"a": 3.85, "c": 5.927}, "sites": [["Mg", "1a", 0, 0, 0], ["Ge", "1c", 0.5, 0.5, 0.5], ["P", "2g", 0, 0.5, 0.2693]], "relaxed_in": "r²SCAN", "starting_structure": "a calculated one from the Materials Project"}, "values": {"electron_mass_mₑ": 0.2, "electron_masses_by_direction_mₑ": {"in the ab plane": 0.19, "along c": 0.24}, "electron_density_of_states_mass_mₑ": 0.4, "effective_density_of_conduction_states_at_300_K_per_cm3": 6.4e+18, "conduction_bottom_at": "R", "distance_to_the_next_conduction_band_eV": 0.62, "hole_mass_mₑ": 0.61, "hole_masses_by_direction_mₑ": {"in the ab plane": 0.47, "along c": 1.5}, "hole_density_of_states_mass_mₑ": 3.7, "effective_density_of_valence_states_at_300_K_per_cm3": 1.8e+20, "valence_top_at": "near k = (0.2, 0, 0)", "distance_to_the_next_valence_band_eV": 0.0}, "ground_state": {"method": "r²SCAN", "program": "dft", "energy_above_hull_meV_per_atom": 72, "magnetic_order": "none"}, "notes_on_the_results": {"notes": ["The gap of these bands, 0.57 eV, is well under HSE06's with spin–orbit coupling, 1.02, so a light band's mass is probably too light.", "The remaining notes are on the crystal's structure and ground state.", "Another structure of this formula, one from the Materials Project in space group I-42d, lies 68 meV per atom below the crystal.", "At its size, the gap in r²SCAN is typically 20 to 40% too narrow, by our tests, and can be under half the real one."], "on_the_method": {"known_error": "These bands' gap is far from HSE06's, which our tests don't cover, and a light band's mass can then be off by a factor of two or more."}}, "run_times": {"this_property": ["r²SCAN single point with band energies, 7 runs (4 atoms, 256 k-points): from 6 s (bands at 1 k-point) to 16 s (bands at 320 k-points) on 4 vCPUs (AMD EPYC), summing to 77 s.", "BoltzTraP2, band interpolation and Boltzmann transport (4 atoms, 3 bands, 762 irreducible k-points): 38 s on 4 vCPUs (AMD EPYC).", "Together these used 7.7 vCPU-minutes."]}}